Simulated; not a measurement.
{"formula": "Rb2NaLaCl6", "space_group": "P2_1/c", "property": "effective masses", "method": {"name": "r²SCAN+rVV10 without spin–orbit coupling or phonons, as the bare bands' conductivity masses, averaged over each edge's carriers at 300 K", "program": "The DFT code and BoltzTraP2 26.3.1"}, "notes": ["A carrier's mass is the harmonic mean over directions.", "The distance to the next band is the least at one k-point, among the states within 0.1 eV of the edge.", "A density-of-states mass gives the effective density of states at 300 K, and can lie under the conductivity mass where a band isn't parabolic.", "Spin–orbit coupling splits a degenerate valence top, and can make the holes' density-of-states mass lighter.", "Values are capped at 50 mₑ. A heavier mass is only rough, and the interpolation's noise can make it far too light.", "Coordinates of k are in the reciprocal axes of the conventional cell.", "The remaining notes are on the crystal's structure and ground state.", "The gap of a halide in r²SCAN+rVV10 is typically 25 to 35% too narrow, by our tests."], "caution": "Some of these results are doubtful; see the notes after them.", "structure": {"cell": {"a": 7.394, "b": 7.763, "c": 12.912, "beta": 124.16}, "sites": [["Rb", "4e", 0.2277, 0.0668, 0.7492], ["Na", "2a", 0, 0, 0], ["La", "2d", 0.5, 0, 0.5], ["Cl", "4e", 0.1502, 0.1994, 0.4552], ["Cl", "4e", 0.2596, 0.701, 0.456], ["Cl", "4e", 0.335, 0.0202, 0.2475]], "relaxed_in": "r²SCAN+rVV10", "starting_structure": "a calculated one from the Alexandria database"}, "values": {"electron_mass_mₑ": "over 50", "electron_masses_by_direction_mₑ": {"at 6° from c": "over 50", "along b": "over 50", "at 6° from the normal to the bc plane": "over 50"}, "electron_density_of_states_mass_mₑ": 34, "effective_density_of_conduction_states_at_300_K_per_cm3": 5.1e+21, "conduction_bottom_at": "Γ", "distance_to_the_next_conduction_band_eV": 0.0, "hole_mass_mₑ": 17, "hole_masses_by_direction_mₑ": {"at 5° from the normal to the ab plane": 16, "along b": 16, "at 5° from a": 18}, "hole_density_of_states_mass_mₑ": 19, "effective_density_of_valence_states_at_300_K_per_cm3": 2.1e+21, "valence_top_at": "zone-boundary point k = (0.5, 0.5, −0.5)", "distance_to_the_next_valence_band_eV": 0.0}, "ground_state": {"method": "r²SCAN+rVV10", "program": "dft", "energy_above_hull_meV_per_atom": 43, "magnetic_order": "none"}, "notes_on_the_results": {"notes": ["The conduction band comes within 0.02 eV of its bottom at a point near k = (0.38, 0.37, −0.32) too.", "Electrons, whose edge lies at Γ: 590 mₑ at 6° from c, 850 along b and 1600 at 6° from the normal to the bc plane, with a harmonic mean of 860. Their band comes within 0.02 eV of that edge at a point near k = (0.38, 0.37, −0.32), where the gap counts as direct. Their density-of-states mass, with all bands and valleys, is 34.5 mₑ. At the edge's own wavevector, the next band lies 0.02 eV higher. Among the states within 0.1 eV of the edge, that vertical distance falls to zero.", "The valence band comes within 0.02 eV of its top at a point near k = (0.38, 0.37, −0.32) too.", "Two bands meet at the valence top, to within 5 meV.", "HSE06 puts a band edge in another valley, so the masses may differ from these.", "A check of the slopes at some points suggests that the interpolation makes the electrons about 9% too heavy."], "on_the_method": {"known_error": "We have no test on bands as narrow as its electrons' and holes', whose masses depend strongly on the functional, and whose real carriers often hop as small polarons."}}, "run_times": {"this_property": ["r²SCAN+rVV10 single point with band energies, 5 runs (20 atoms, 18 k-points): from 17 s (bands at 33 k-points) to 53 s (bands at 320 k-points) on 16 vCPUs (Intel Xeon), summing to 3.2 min.", "r²SCAN+rVV10 single point with band energies (20 atoms, 18 k-points, bands at 2 k-points): 58 s on 4 vCPUs (Intel Xeon).", "BoltzTraP2, band interpolation and Boltzmann transport (20 atoms, 32 bands, 456 irreducible k-points): 9 s on 4 vCPUs (Intel Xeon).", "Together these used 56 vCPU-minutes."]}}